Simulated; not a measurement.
{"formula": "TiS3", "space_group": "P2_1/m", "property": "band gap under pressure", "method": {"name": "r²SCAN+rVV10, from cells of slightly less and more volume with the shape and atoms relaxed, at 0 K", "program": "dft", "known_error": "In our tests of r²SCAN on nine mostly stiff crystals without moments, the gap's dE/d ln V was on average 1.0 eV from the measured one and its dE/dP 7 meV per GPa, though a soft crystal's error per GPa can be many times that."}, "notes": ["Its molecules, chains or layers are only weakly bound to one another, so the modulus, and any slope per GPa, is rough."], "caution": "Some of these results are doubtful; see the notes after them.", "values": {"gap_slope_with_pressure_meV_per_GPa": 7.0, "gap_slope_with_log_volume_eV": -0.28, "least_direct_gap_slope_with_log_volume_eV": -0.56, "hydrostatic_bulk_modulus_GPa": 39.3}, "structure": {"cell": {"a": 4.996, "b": 3.402, "c": 8.818, "beta": 97.44}, "sites": [["Ti", "2e", 0.2155, 0.25, 0.3476], ["S", "2e", 0.0293, 0.25, 0.822], ["S", "2e", 0.6227, 0.25, 0.8254], ["S", "2e", 0.7381, 0.25, 0.4498]], "relaxed_in": "r²SCAN+rVV10", "starting_structure": "a measured one from the Crystallography Open Database"}, "ground_state": {"method": "r²SCAN+rVV10", "program": "dft", "energy_above_hull_meV_per_atom": 0, "band_gap_eV": 0.48, "magnetic_order": "none"}, "notes_on_the_results": {"notes": ["With 2% less and more volume (steps of 0.02 in ln V), and the shape and atoms relaxed, the pressure changes by +0.87 and −0.70 GPa, which is a bulk modulus of 39.3 GPa. Each 1% of volume changes a by 0.26%, b by 0.13% and c by 0.62%, and the angles too.", "The r²SCAN+rVV10 gap changes by +6 meV when squeezed and by −5 meV when stretched, so dE/d ln V is −0.28 eV and dE/dP is 7.0 meV per GPa.", "The least direct gap changes by +13 meV when squeezed and by −10 meV when stretched, so its dE/d ln V is −0.56 eV and its dE/dP is 14.3 meV per GPa.", "A slope of under 1 eV in the volume is within the method's error, so even its sign is unsure.", "The remaining notes are on the crystal's structure and ground state.", "Learned potentials relaxed some other structures of this formula and put them higher, and DFT didn't calculate them, so one may still be lower.", "In r²SCAN+rVV10, a gap as narrow as this crystal's is often half the real one, or less."]}, "run_times": {"this_property": ["r²SCAN+rVV10 relaxation in a fixed cell, 7 runs (8 atoms, 288 k-points): from 12 s (1 step) to 32 s (6 steps) on 16 vCPUs, summing to 2.1 min.", "r²SCAN+rVV10 single point with band energies (8 atoms, 150 k-points, bands at 77 k-points): 7 s on 4 vCPUs (AMD EPYC).", "r²SCAN+rVV10 single point with band energies, 2 runs (8 atoms, 150 k-points, bands at 77 k-points): 3 to 5 s each on 16 vCPUs (AMD EPYC).", "Together these used 36 vCPU-minutes."]}}